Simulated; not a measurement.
{"formula": "Ca2Rh3GaSi4", "space_group": "P-4m2", "property": "optical response and colour of a metal", "method": {"name": "r²SCAN", "program": "dft", "known_error": "In our tests on 21 metals, its reflectance near 633 nm missed the measured one by 4 percentage points in the median, but by 19 to 28 in copper, TiN and AuAl₂, and in an earlier test by 38 in VN."}, "notes": ["The spectrum is that of independent particles, without local fields or spin–orbit coupling. The free electrons' damping isn't calculated, but taken as 0.1 eV. The transitions between bands are smeared by 0.1 eV, and their lifetimes, which would smooth peaks and dips, are left out.", "A reflectance is a flat surface's at normal incidence, and the colour is that of its mirror reflection in daylight. They and ε are means over polarisations. The film is free-standing and has that mean ε, and the sunlight is AM1.5G. The sphere is far smaller than the wavelength, and a value for a range is a mean over photon energy. The dip is the lowest clear local minimum from 390 to 750 nm, and its place is only rough.", "The lowest plasmon is taken as the first energy at which ε₁ rises through zero with an ε₂ under 2, or under 5 if that zero is sharp. The strongest peak of energy loss can lie far higher. Over 8 eV ε₁ often grazes zero, so the plasmon can be many eV wide, and another zero could have counted. Its energy hasn't been tested against measurement."], "values": {"unscreened_plasma_energy_of_free_electrons_eV": 4.69, "least_unscreened_plasma_energy_over_polarisations_eV": 2.89, "polarisation_of_plasmon_and_onset": "across c", "lowest_plasmon_eV": 17.05, "interband_onset_eV": null, "reflectance_percent": {"450 nm": 41, "550 nm": 49, "633 nm": 65, "650 nm": 66}, "permittivity_at_633_nm": {"ε1": -8.7, "ε2": 11}, "dip_in_reflectance": {"wavelength_nm": 460, "reflectance_percent": 40}, "interband_ε2": {"0.5 eV": 85, "0.75 eV": 51, "1 eV": 39, "1.25 eV": 25, "1.5 eV": 18, "2 eV": 9.6, "3 eV": 10, "5 eV": 6.6}, "plasmonic_quality_−ε1/ε2_at_633_nm": 0.83, "colour_CIELAB": {"L*": 77, "a*": 9, "b*": 10, "C*": 13}, "sunlight_absorbed_by_an_opaque_piece_percent": 35, "daylight_through_a_10_nm_film_percent": 42, "width_of_hyperbolic_range_eV": 0.0, "absorption_of_a_small_sphere_in_water_um2_per_um3": {"400 to 700 nm": 25, "700 to 1350 nm": 4.5}, "mean_interband_ε2_from_800_to_2500_nm": 39}, "structure": {"cell": {"a": 4.057, "c": 10.282}, "sites": [["Ca", "2g", 0, 0.5, 0.2537], ["Rh", "1a", 0, 0, 0], ["Rh", "2g", 0, 0.5, 0.6236], ["Ga", "1b", 0.5, 0.5, 0], ["Si", "1c", 0.5, 0.5, 0.5], ["Si", "1d", 0, 0, 0.5], ["Si", "2g", 0, 0.5, 0.8587]], "relaxed_in": "r²SCAN", "starting_structure": "a calculated one from the Alexandria database"}, "ground_state": {"method": "r²SCAN", "program": "dft", "energy_above_hull_meV_per_atom": 108, "magnetic_order": "none"}, "notes_on_the_results": {"notes": ["The free electrons' plasma energy is 4.69 eV (5.4 across c and 2.9 along c). The plasmon is given for light polarised across c, where the crystal conducts best. That polarisation's ε₁ first rises through zero at 2.70 eV, but with an ε₂ of 9.4 that is too damped to count as a plasmon. The lowest zero that is sharp, or has little loss, is the plasmon at 17.05 eV.", "Up to 8 eV, the mean ε₂ of the transitions between bands has local peaks of 11 at 2.9 eV and 7.7 at 7.5 eV. For light polarised across c, the ε₂ of the transitions between bands is already over 1 at 0.3 eV, the lowest energy that is looked at, so no onset is given. A clear window, in which it stays under 1 just above the plasmon, is looked for only where the plasmon lies under 5 eV.", "Between 0.5 and 5 eV, a small sphere of it in water absorbs with its most prominent peak at 2.56 eV, where its cross-section for each volume is 29 μm² per μm³ and ε is −0.33 + 8.0i for the polarisation that absorbs most. By 5 eV that cross-section has risen further, to 54. The sphere's plasmon needs ε₁ near −3.5 and a small ε₂.", "From 5.02 eV to 5.82 eV, ε₁ is negative for one polarisation and positive for another, and that is the widest of several such stretches. But to count as hyperbolic it has to be larger in size than ε₂ in both, and no such range is 0.05 eV wide. Within that stretch it comes nearest at 5.24 eV, where ε is 1.4 + 5.6i across c and −0.99 + 7.0i along c."]}, "run_times": {"this_property": ["r²SCAN single point with independent-particle optics (10 atoms, 384 k-points, 192-point k-mesh for the optics, 130 bands, k·p interpolation between the k-points): 62 s on 4 vCPUs (AMD EPYC)."]}}